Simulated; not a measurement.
{"formula": "LiSr3OsO6", "space_group": "R-3c", "property": "refractive index and optical absorption", "method": {"name": "r²SCAN by independent particles, moved to HSE06's gap, without excitons, local fields, phonons or spin–orbit coupling", "program": "dft", "known_error": "We have no test on magnets, and in our tests on 54 other crystals with direct gaps over 1.2 eV, it missed the refractive index measured below the gap by 3% on average."}, "notes": ["In a magnet one shift for all transitions is crude, and those within an ion's own shell, which colour many such crystals, are missing. If p, d or f levels of Os form a band edge, spin–orbit coupling mixes them, which can brighten a weak or forbidden transition, though not one that parity forbids.", "Spin–orbit coupling, which is left out, may change the gap and this spectrum.", "The onsets share the error of HSE06's gap. In our one test on a magnet of a 4d or 5d metal HSE06's gap was about 2 eV wider than the measured one, and in 44 magnetic insulators of 3d metals it missed by 0.7 eV on average.", "Coordinates of k are in the reciprocal axes of the conventional cell.", "The remaining notes are on the crystal's structure and ground state.", "With spin–orbit coupling a gap in r²SCAN is usually too narrow, so it needn't be nearer the real one than the gap without.", "The magnetic orders were compared without spin–orbit coupling, which is strong on Os, and can change which is lowest.", "r²SCAN can choose the wrong magnetic order, or give one to a crystal that really has none."], "caution": "The crystal's structure or ground state is in some doubt; see the notes after the results.", "values": {"refractive_index_at_long_wavelengths": 2.06, "electronic_permittivity": 4.26, "refractive_index_at_589_nm": 2.18, "refractive_index_at_589_nm_by_polarisation": {"across c": 2.14, "along c": 2.25}, "birefringence_at_long_wavelengths": 0.062, "birefringence_at_589_nm": 0.113, "abbe_number": 7.3, "onset_of_direct_absorption_at_1_per_μm_eV": 2.76, "onset_above_band_gap_eV": 0.0, "onset_of_direct_absorption_at_10_per_μm_eV": 2.91, "direct_absorption_at_589_nm_per_μm": 0, "efficiency_of_an_ideal_solar_cell_0.5_μm_thick_by_direct_absorption_percent": 5.7}, "structure": {"cell": {"a": 9.672, "c": 11.131}, "sites": [["Li", "6a", 0, 0, 0.25], ["Sr", "18e", 0.357, 0, 0.25], ["Os", "6b", 0, 0, 0], ["O", "36f", 0.0218, 0.1742, 0.3948]], "relaxed_in": "r²SCAN", "starting_structure": "a guess, made by putting other elements into another crystal's structure, and relaxing or resizing it with learned potentials"}, "ground_state": {"method": "r²SCAN", "program": "dft", "energy_above_hull_meV_per_atom": 0, "magnetic_order": "antiferromagnetic"}, "notes_on_the_results": {"notes": ["Every transition is moved up by 1.24 eV, which makes the least direct gap 2.76 eV, as in HSE06. That is also its band gap.", "The transition across r²SCAN's least direct gap, at the zone-boundary point k = (0.5, 0, 0.5), is weak: its Kane energy 2|p|²/m is 0.09 eV, as a mean over polarisations (0.13 across c and 0.02 along c). No transition at that point up to 3.0 eV higher has a mean Kane energy of 1 eV.", "The polarisations' onsets lie close together: their spread, from where one reaches 1 per μm to where all do, is 0.03 eV.", "Up to 10 eV, the mean ε₂, smoothed by 0.1 eV, has peaks of 4.0 at 3.1 eV, 4.2 at 5.1 eV, 4.5 at 8.6 eV and 6.0 at 9.6 eV.", "Sunlight (AM1.5G) offers 3.4 mA/cm² above the band gap of 2.76 eV, of which a film 500 nm thick on a mirror, with no reflection at its front, absorbs 2.5. With only the radiative loss of a perfect absorber with that gap, a film's efficiency would be 5.7%.", "The remaining notes are on the crystal's structure and ground state.", "Without a U, the gap in r²SCAN of a compound with moments on an open d shell can be several times too narrow."]}, "run_times": {"this_property": ["HSE06 single point with band energies (22 atoms, 3×3×3 k-mesh, bands at 4 k-points, spin-polarised): 52 s on 16 vCPUs (Intel Xeon).", "r²SCAN single point with independent-particle optics (22 atoms, 128 k-points, 190 bands, k·p interpolation between the k-points, spin-polarised): 40 s on 16 vCPUs (AMD EPYC).", "r²SCAN single point with independent-particle optics (22 atoms, 128 k-points, 1 k-point for the optics, 72 empty bands, spin-polarised): 40 s on 16 vCPUs (Intel Xeon).", "Together these used 35 vCPU-minutes."]}}